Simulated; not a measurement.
{"formula": "As2Se5", "space_group": "Fdd2", "property": "lattice thermal conductivity", "of": {"temperature_K": 300}, "method": {"name": "harmonic phonons by finite displacements in r²SCAN+rVV10", "program": "Our DFT code for the forces and phonopy 4.13 for the interpolation, with our own scripts for the force constants and sums", "known_error": "In our tests of r²SCAN, 11 of 136 crystals with a measured structure had an imaginary mode, and in 7 crystals whose lowest mode was at 20i to 73i cm⁻¹, VASP's lay within 9 cm⁻¹ of it."}, "notes": ["Wavevectors q are in the reciprocal axes of the conventional cell.", "The remaining notes are on the crystal's structure and ground state.", "The gap in r²SCAN+rVV10 is typically 20 to 30% too narrow, by our tests."], "caution": "Some of these results are doubtful; see the notes after them.", "values": {"conductivity_W_per_m_K": null}, "structure": {"cell": {"a": 11.791, "b": 21.686, "c": 6.703}, "sites": [["As", "16b", 0.1293, 0.1135, 0], ["Se", "8a", 0, 0, 0.2806], ["Se", "16b", 0.0682, 0.1075, 0.6579], ["Se", "16b", 0.0903, 0.2555, 0.3228]], "relaxed_in": "r²SCAN+rVV10", "starting_structure": "a calculated one from the Open Quantum Materials Database"}, "ground_state": {"method": "r²SCAN+rVV10", "program": "our DFT code", "energy_above_hull_meV_per_atom": 56, "magnetic_order": "none"}, "notes_on_the_results": {"notes": ["No conductivity was calculated, since the Boltzmann equation needs every phonon to be real.", "There are imaginary modes at 1 of the 6 wavevectors that were calculated. The lowest calculated mode is 9i cm⁻¹ at q = (0, 0, 2/3). It has 70% of its kinetic energy on Se and 30% on As. Se moves furthest. So the crystal would probably distort at 0 K, unless zero-point motion prevents it. Heat can make such a structure stable, which harmonic phonons can't show.", "The remaining notes are on the crystal's structure and ground state.", "Another structure of this formula, one built by analogy with a form of P₂Se₅, in space group P2_1/c, made of separate As₂Se₅ molecules, lies 9 meV per atom below the crystal."]}, "run_times": {"this_property": ["Our DFT code, r²SCAN+rVV10 single point, 74 runs: from 67 s (14 atoms, 96 k-points) to 12 min (42 atoms, 3×3×3 k-mesh) on 4 vCPUs, summing to 4.8 h.", "Our DFT code, r²SCAN+rVV10 single point, 35 runs: from 27 s (14 atoms, 96 k-points) to 2.1 min (42 atoms, 3×3×3 k-mesh) on 16 vCPUs, summing to 33 min.", "Our DFT code, r²SCAN+rVV10 single point, 14 runs: from 4 s (28 atoms, 48 k-points) to 5 s (42 atoms, 3×3×3 k-mesh) on one H100 GPU, summing to 57 s.", "Our DFT code, r²SCAN DFPT permittivity and Born charges with their ground state (14 atoms, 48 k-points, further k-points of its own for the field's response): 3.4 min on 4 vCPUs (Intel Xeon).", "phonopy, phonon spectrum and thermal properties from given force constants (14 atoms): 3 s on 4 vCPUs (AMD EPYC).", "phonopy, phonon density of states from given force constants (14 atoms): 5 s on 4 vCPUs (AMD EPYC).", "Together these used 28 vCPU-hours and 57 s of an H100."]}}